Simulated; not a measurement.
{"formula": "MnVF4", "space_group": "P2_1/c", "property": "lattice thermal conductivity", "of": {"temperature_K": 600}, "method": {"name": "the phonons' Boltzmann equation with three-phonon, four-phonon and isotope scattering but none by spins, and wave-like tunnelling between branches, on forces from r²SCAN+U", "program": "The DFT code, phono3py 4.13 and FourPhonon 1.3, with our own scripts for the force constants", "known_error": "In our tests near 300 K, some in PBEsol, crystals that were too anharmonic for this method or had imaginary modes came out at 0.3 to 4 times the measured value."}, "notes": ["The crystal is taken as perfectly ordered, and any mixing of its elements on one kind of site, as in a solid solution, would usually lower the conductivity, and greatly if their masses differ widely.", "The forces are those of the antiferromagnetic state that was calculated, at 0 K. Heat that the spins carry is left out, and so is their scattering of phonons. That scattering would lower the lattice's part, above all where the spins are disordered. In our test at 300 K, MnF₂, MnO and MnTe, and NiO and Fe₂O₃ with a U, came out at 0.7 to 1.4 times their measured conductivities, but Cr₂O₃ at 3.4 times.", "An element's sites are numbered in the order in which the structure lists them.", "Wavevectors q are in the reciprocal axes of the conventional cell.", "The remaining notes are on the crystal's structure and ground state.", "In our tests on five chlorides and bromides, the gap in r²SCAN with a U was up to 1.5 eV too narrow. We have tested no fluoride, whose gap may be several eV too narrow.", "r²SCAN+U can choose the wrong magnetic order, or give one to a crystal that really has none."], "caution": "Some of these results are doubtful; see the notes after them.", "values": {"conductivity_W_per_m_K": null}, "structure": {"cell": {"a": 5.859, "b": 4.841, "c": 5.847, "beta": 111.51}, "sites": [["Mn", "2a", 0, 0, 0], ["V", "2d", 0.5, 0, 0.5], ["F", "4e", 0.1548, 0.1887, 0.3526], ["F", "4e", 0.35, 0.6981, 0.6577]], "relaxed_in": "r²SCAN+U (U = 1.7 eV on Mn and 1 eV on V)", "starting_structure": "a calculated one from the Alexandria database"}, "ground_state": {"method": "r²SCAN+U", "program": "dft", "energy_above_hull_meV_per_atom": 2, "magnetic_order": "antiferromagnetic"}, "notes_on_the_results": {"notes": ["The conductivity isn't settled, since in displacements as large as thermal motion's at 600 K the cubic forces are 32.7% of the harmonic ones, and we trust force constants of the lattice at rest only up to 30%. Its phonons' widths are on average 5.6% of their frequencies. The fitted force constants give no imaginary phonon.", "The solution itself came to 3.59 W/(m K), as a mean over directions. That and the figures below may be far off, and count as no values. In our tests, crystals that were too anharmonic mostly came out at 0.4 to 0.9 times their measured conductivities, but CuI at 4 times. The force constants were fitted to the forces in 118 randomly displaced supercells, with Born charges found by perturbation theory with PBEsol+U, on the crystal as relaxed in that, with a U of 3.9 eV on Mn and 2.4 eV on V.", "By direction, the solution came to 3.54 W/(m K) along a, 3.02 along b and 3.76 along c, and its principal values are 3.02, 3.24 and 4.52. The lowest lies along b.", "The heat capacity is 3.10 MJ/(m³ K). In displacements as large as classical thermal motion's, the cubic forces are 33% of the harmonic ones. The strongest bonds set that figure, which says little of a loosely held atom. Over all the modes, most of which carry little heat, the phonons' widths are on average 5.6% of their frequencies. Four-phonon collisions make 23% of the scattering of those that carry the heat.", "Half of the heat is carried by phonons below 74 cm⁻¹, and nine tenths below 197, in a spectrum that reaches 522. Half is carried by free paths of over 8.4 nm, in modes that hold 1.9% of the heat capacity. Half is carried by phonons that are faster than 2.8 km/s, and half by those that live longer than 2.4 ps. These medians follow whichever modes still carry the heat, so more scattering can raise them.", "By frequency, in steps of 50 cm⁻¹ from zero, the shares of the heat are 32, 34, 15, 9, 4 and 3%, with 3% above 300. By branch, counted from the lowest at each wavevector, the first 6 carry 32, 21, 9, 7, 3 and 4%, and the other 30 together 24%.", "These are the 8 modes with the largest shares of the heat on this mesh of 729 wavevectors, each with its number of equivalent wavevectors, its frequency, speed and lifetime, and their joint share: branch 3 at q = (1/9, 0, 0), ×2, 43 cm⁻¹, 6.5 km/s, 8.7 ps, 1.5%; branch 1 at q = (0, 0, 1/9), ×2, 19 cm⁻¹, 2.8 km/s, 44 ps, 1.4%; branch 1 at q = (0, 1/9, 1/9), ×4, 24 cm⁻¹, 3.1 km/s, 18 ps, 1.4%; branch 1 at q = (1/9, 1/9, 0), ×4, 24 cm⁻¹, 3.2 km/s, 17 ps, 1.4%; branch 1 at q = (1/9, 0, 0), ×2, 18 cm⁻¹, 2.7 km/s, 44 ps, 1.4%; branch 3 at q = (0, 0, 1/9), ×2, 43 cm⁻¹, 6.5 km/s, 7.6 ps, 1.3%; branch 2 at q = (0, 1/9, 1/9), ×4, 37 cm⁻¹, 3.7 km/s, 10 ps, 1.1%; branch 1 at q = (0, 1/9, 0), ×2, 21 cm⁻¹, 2.7 km/s, 29 ps, 1.1%. The modes nearest Γ also stand for the longer waves that the mesh misses, so their shares, and those of the lowest frequencies, depend on the mesh. The four-phonon rates are sampled at random, so the lifetime and share of a mode that is scattered mostly that way can be far off.", "It would be 28% higher without four-phonon scattering, the same with one isotope of each element, and the same by relaxation times, which treat every collision as resisting the flow. Tunnelling between modes gives 19% of it, or 0.67 W/(m K), which is left out of the shares of the heat above. Our own correction for the longest sound waves, which phono3py's mesh samples poorly, gives 8% of the conductivity. In grains of 100 nm, whose walls scatter every phonon, it is 3.16 W/(m K), or 88% as much. That includes 0.67 W/(m K) of tunnelling, which was calculated again with the walls' scattering added to the modes' widths. Of the heat in those grains, tunnelling aside, half is carried below 83 cm⁻¹ and nine tenths below 209, and the lowest three branches carry 57%. With tunnelling, the conductivity within such a grain is 3.11 W/(m K) along a, 2.64 along b and 3.30 along c. Tunnelling isn't calculated again for the mean values without four-phonon scattering and with one isotope of each element, but is held at 0.67 W/(m K).", "By the fitted force constants, the lowest optical mode at Γ is 55 cm⁻¹, with 100% of its kinetic energy on F (52% on F2 and 48% on F1); and the lowest mode of the waves that double the cell, at q = (1/2, 1/2, 1/2), is 67 cm⁻¹, with 52% of its kinetic energy on Mn, 26% on F (15% on F1 and 10% on F2) and 23% on V. A mode can be low because its atoms are heavy, so these shares needn't show which atom is held most loosely.", "At 600 K its phonons are strongly damped. Heat then also shifts their frequencies, which is left out, and can change the value by a third or more.", "A separate calculation of its harmonic spectrum, by frozen waves, found no imaginary mode at its own wavevectors.", "The remaining notes are on the crystal's structure and ground state.", "In rougher runs, whose k-points may differ, another magnetic order lies only 2.3 meV per Mn or V atom above the one that is given, and has a gap in r²SCAN+U that is about 0.3 eV narrower."]}, "run_times": {"this_property": ["Drawing of randomly displaced supercells: 2 s on 4 vCPUs (AMD EPYC).", "r²SCAN+U single point, 104 runs (spin-polarised): from 8 s (48 atoms, 6 k-points) to 41 s (60 atoms, 9 k-points) on 16 vCPUs, summing to 28 min.", "r²SCAN+U single point, 18 runs (spin-polarised): from 23 s (36 atoms, 6 k-points) to 41 s (36 atoms, 2×2×2 k-mesh) on 4 vCPUs, summing to 9.4 min.", "PBEsol+U single point (12 atoms, 64 k-points, spin-polarised): 9 s on 4 vCPUs (AMD EPYC).", "PBEsol+U single point (12 atoms, 240 k-points, spin-polarised): 11 s on 16 vCPUs (AMD EPYC).", "PBEsol+U relaxation (12 atoms, 64 k-points, spin-polarised, 4 steps): 9 s on 16 vCPUs (Intel Xeon).", "PBEsol+U single point with band energies, 2 runs (12 atoms, 240 k-points, spin-polarised): 10 s (bands at 29 k-points) and 19 s (bands at 224 k-points) on 16 vCPUs (AMD EPYC).", "PBEsol+U DFPT permittivity and Born charges with their ground state (12 atoms, 90 k-points, further k-points of its own for the field's response, spin-polarised): 36 s on 16 vCPUs (AMD EPYC).", "phono3py and FourPhonon, phonon Boltzmann transport with three-phonon scattering and randomly sampled four-phonon processes, after a fit of force constants to given forces (12 atoms, 729 three-phonon q-points): 7.2 min on 16 vCPUs (AMD EPYC).", "Together these used 11 vCPU-hours."]}}